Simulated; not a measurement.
{"formula": "MnPt15In4", "space_group": "P4/mmm", "property": "magnetic ground state among collinear orders", "method": {"name": "r²SCAN", "program": "dft", "known_error": "On metals of V to Ni other than oxides and halides in our tests, it told rightly whether a magnet has a net moment or is an antiferromagnet in 82 of 96, made strong magnets' net moments 14% too large on average, and gave moments to 13 of 22 that have no magnetic order. Its competing phases and elements may have used any of our builds. Put on one zero, their energies agreed within 0.13 meV per atom in nine of ten, but about one magnetic run in fifty ended in another state."}, "notes": ["The moments are spins alone, and a site's is that within a sphere whose radius is about 0.4 of its atom's shortest bond.", "A label such as Pt1 counts that element's sites, in the structure's order.", "The values with spin–orbit coupling rest on a further run, with no atom moved and the spins started along c. All the others leave it out.", "The polarisation is averaged over about 0.1 eV.", "Moments that are too large can reverse the polarisation's sign, as they do in iron.", "In our tests r²SCAN made most magnetic metals' net moments too large, a few by over half. A weak moment can be several times too large, and even a large one may not be real."], "caution": "Some of these results are doubtful; see the notes after them.", "values": {"magnetic_order": "ferromagnetic", "kind_of_order_is_decided_in_this_method": false, "net_moment_μB_per_formula_unit": 4.59, "magnetisation_T": 0.17, "site_moments_μB": {"Mn": 4.07, "Pt1": 0.16, "Pt5": 0.12}, "spin_polarisation_at_fermi_level_percent": 10, "with_spin_orbit": {"sizes_of_spin_moments_μB": {"Mn": 4.06}, "net_spin_moment_μB_per_formula_unit": 4.38}, "without_it_on_the_same_k_points": {"sizes_of_spin_moments_μB": {"Mn": 4.08}, "net_spin_moment_μB_per_formula_unit": 4.37}, "list_of_orders": [{"order": "parallel spins", "energy_meV_per_magnetic_atom": 0}, {"order": "spins opposed in none of the Mn–Mn pairs at 4.00 Å and all at 19.93 Å", "energy_meV_per_magnetic_atom": 3.4}, {"order": "spins opposed in 1/4 of the Mn–Mn pairs at 4.00 Å and none at 19.93 Å", "energy_meV_per_magnetic_atom": 35}, {"order": "spins opposed in half of the Mn–Mn pairs at 4.00 Å and all at 19.93 Å", "energy_meV_per_magnetic_atom": 37}, {"order": "spins opposed in all of the Mn–Mn pairs at 4.00 Å and all at 19.93 Å", "energy_meV_per_magnetic_atom": 68}]}, "structure": {"cell": {"a": 3.998, "c": 19.935}, "sites": [["Mn", "1a", 0, 0, 0], ["Pt", "1c", 0.5, 0.5, 0], ["Pt", "2e", 0, 0.5, 0.5], ["Pt", "2h", 0.5, 0.5, 0.1965], ["Pt", "2h", 0.5, 0.5, 0.3988], ["Pt", "4i", 0, 0.5, 0.0951], ["Pt", "4i", 0, 0.5, 0.2977], ["In", "2g", 0, 0, 0.197], ["In", "2g", 0, 0, 0.399]], "relaxed_in": "r²SCAN", "starting_structure": "a calculated one from the Alexandria database"}, "ground_state": {"method": "r²SCAN", "program": "dft", "energy_above_hull_meV_per_atom": 4}, "notes_on_the_results": {"notes": ["By their coarse meshes of k-points, the list's energies can be several meV off.", "The magnetic order is undecided, since the lowest states are too close to rank with confidence. One of them has opposed spins and no net moment, and the values are for another.", "This is the lowest state found from seven collinear starts. The list's distances and energies, per Mn, are from rougher runs with fewer k-points, on the structure relaxed from parallel spins. With the full k-points, and relaxed only where that promised a gain, the best other state lies 0.1 meV per Mn higher. The list leaves out further states, from +39 up."]}}